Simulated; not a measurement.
{"formula": "Pd4Au5", "space_group": "Immm", "property": "electric field gradients and quadrupole couplings", "method": {"name": "r²SCAN", "program": "dft", "known_error": "In our tests on 74 crystals, 83 quadrupole couplings of various elements lay typically 10% from the measured ones, and within 25% four times in five, though small ones can be far off."}, "notes": ["Spin–orbit coupling is left out, which can move the gradients at and beside Au. In our tests it moved some heavy elements' by next to nothing, and Bi's in Bi₂Se₃ by over half."], "caution": "Some of these results are doubtful; see the notes after them.", "structure": {"cell": {"a": 2.873, "b": 8.562, "c": 11.944}, "sites": [["Pd", "8l", 0, 0.3323, 0.3329], ["Au", "2a", 0, 0, 0], ["Au", "4g", 0, 0.3311, 0], ["Au", "4i", 0, 0, 0.3278]], "relaxed_in": "r²SCAN", "starting_structure": "a calculated one from the Alexandria database"}, "values": {"sites": null}, "ground_state": {"method": "r²SCAN", "program": "dft", "energy_above_hull_meV_per_atom": 22, "magnetic_order": "none"}, "notes_on_the_results": {"notes": ["The gradients are for atoms at rest. Vzz is the tensor's principal value of largest size, in 10²¹ V/m², and η its asymmetry. C_Q is the size of eQVzz/h, for ¹⁹⁷Au, which has spin 3/2 and Q = +547 mb (Stone, IAEA, INDC(NDS)-0833, 2021). A site's number counts its element's sites in the structure's order. None is given as a value, since a gradient at Au didn't settle.", "The gradient at Au1 didn't settle, since its Vzz of about −0.42 changes by 0.23 on a coarser mesh of k-points.", "At Au2, Vzz = −1.28 along c and η = 0.18, so ¹⁹⁷Au has C_Q = 16.9 MHz and its NQR line at 8.50 MHz. A coarser mesh of k-points changes it by 13%.", "At Au3, Vzz = −2.25 along b (towards a neighbouring Pd) and η = 0.35, so ¹⁹⁷Au has C_Q = 29.8 MHz and its NQR line at 15.2 MHz. A coarser mesh of k-points changes it by 6%.", "By Löwdin's projections, Au2's d orbitals hold 9.75 electrons, and dxy + dx²−y² − (dxz + dyz)/2 − dz² is 0.00, with z along the axis of Vzz; Au3's d orbitals hold 9.74 electrons, and dxy + dx²−y² − (dxz + dyz)/2 − dz² is 0.00, with z along the axis of Vzz. These counts move charge from anions to cations, so they compare only between sites with like neighbours, and to about 0.03 electron. A positive imbalance makes Vzz more positive, but uneven p orbitals, which aren't counted, often outweigh it.", "Vzz at other sites: Pd −0.65. Vzz at Pd is unsure, since it changes much with the k-points.", "At another element's site that isn't called unsure, a coarser mesh of k-points may change the gradient by up to a quarter, or by 0.04 × 10²¹ V/m² where it is small.", "The remaining notes are on the crystal's structure and ground state.", "Another structure of this formula, one from OQMD in space group I4/mmm, lies 13 meV per atom below the crystal."]}, "run_times": {"this_property": ["r²SCAN single point with electric field gradients, 2 runs (9 atoms, 800 eV cutoff): 42 s (1,296 k-points) and 86 s (3,000 k-points) on 16 vCPUs (Intel Xeon).", "r²SCAN single point (9 atoms, 576 k-points): 49 s on 4 vCPUs (Intel Xeon).", "Together these used 37 vCPU-minutes."]}}